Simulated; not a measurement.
{"subject": "Segregation of Al in place of Mo to the coincidence interface of tetragonal MoSi2(110) with TiN(001)", "series": ["Guests in place of Mo at the coincidence interface of tetragonal MoSi2(110) with TiN(001), in which the guest changes", "Al in place of Mo at the interfaces of MoSi2 (C11b), in which the other material or the faces that meet changes"], "method": "Plane-wave PAW r²SCAN, at a cutoff of 510 eV, with no spin–orbit coupling, zero-point energy or entropy. The periodic cell has 204 sites and one guest for every 1.06 nm² of the interface, 9.0 Å from its images. Its size is fixed, and its second interface, whose atoms are held, is 13.7 Å away across the MoSi2. The learned potential PET-MAD proposed forms at the interface from 41 starts. r²SCAN relaxed 8 of those forms, mostly the likeliest to be lowest. The perfect crystal, in a cell of 81 sites, was searched likewise. Throughout, the perfect crystal included, the guest replaces one Mo atom. It may prefer another sort of site, which isn't compared here. A guest beside a vacancy wasn't tried, and a large one may lie lower there. Nor was it tried on the sites of the TiN or inside that, where it may lie lower. Relaxations ran to 0.015 eV/Å, looser than the program's default, on 4 k-points with a Gaussian smearing of 0.25 eV. Each energy is a single point on 22 k-points, at a smearing of 0.15 eV, with a search for lower electronic states, extrapolated to no smearing. In those the program solves a few k-points and interpolates to the rest, which isn't its default, and the search's trials take a coarser mesh. The other cells' meshes are about as dense. The other methods are such single points on r²SCAN's lowest structures, scaled to their own volume of MoSi2: PBEsol (480 eV, lengths × 0.9978) and RPBE (480 eV, lengths × 1.0101). Neighbours are an element's atoms up to 1.25 times as far as its nearest. A segregation energy is a form's energy less that of the guest's lowest form in the perfect crystal, so a negative one means that the interface binds it. The perfect crystal's lowest form was also relaxed in r²SCAN in a cell of 432 sites. That changes its lowest energy by -0.36 eV in r²SCAN, -0.29 eV in PBEsol and -0.29 eV in RPBE, and the segregation energies count from there. Whether the guest would dissolve or precipitate isn't tested.", "known_errors": "In our tests on 6 cases at interfaces, twice the area moved the lowest segregation energy by 0.04 eV on average (8% of the mean size, and at most 0.11 eV), and the change in the work of separation by 0.07 eV on average (8% of the mean size, and at most 0.18 eV). Harder searches on other potentials found a form over 0.05 eV lower, in the bulk or at the interface, in none of 20 random cases, and on the faces in 4 of 20. None of those tests had a compound wire or SiO2. In MoSi2 and WSi2 a defect's energy can converge slowly with the cell's size. So a weak binding's sign may differ at a lower coverage. ", "lab_check": "Too few measurements could be compared to pass or fail our segregation energies at interfaces. Against the only one, a loosely measured enthalpy at Al's interface with Al₂O₃, r²SCAN bound the guest too weakly, by 57% of the measured size.", "clean_interface": {"method": "r²SCAN", "surface_cells_of_wire_and_partner": [6, 12], "angle_between_their_shortest_lattice_vectors_deg": 1.7, "wire_strain_percent": 0, "partner_principal_strains_percent": [2.7, -3.8], "wire_thickness_A": 13.7, "partner_thickness_A": 9.2, "wire_atoms_in_a_full_layer": 18, "wire_atoms_added_at_the_interface": 0, "wires_outer_layers": [{"atoms": 18, "spacing_from_the_partners_first_layer_A": 2.57}], "pairs_across_the_interface": {"Mo-N": {"shortest_A": 2.45, "within_2.7_A": {"pairs_per_nm2": 3.8, "mean_A": 2.54}}, "Mo-Ti": {"shortest_A": 2.78, "within_3.77_A": {"pairs_per_nm2": 16.9, "mean_A": 3.21}}, "Si-N": {"shortest_A": 2.71}, "Si-Ti": {"shortest_A": 2.65, "within_3.25_A": {"pairs_per_nm2": 18.8, "mean_A": 2.9}}}, "work_of_separation_J_m2": 1.18, "work_of_parting_one_layer_within_the_wire_J_m2": 3.23, "found_by": "learned potentials' searches over translations and the number of the wire's formula units, with the lowest forms relaxed in r²SCAN. The orientation and termination were chosen, and the interface was kept sharp."}, "doubts": ["Some of these results are doubtful; see the notes after them."], "in_the_perfect_crystal": [{"form": "in place of Mo", "r²SCAN": {"site_without_the_guest": {"neighbours": "10 Si at a mean 2.60 Å and 4 Mo at a mean 3.20 Å", "Voronoi_volume_A3": 13.3}, "guest_to_neighbours_A": {"Si": [2.63, 2.63, 2.67, 2.67, 2.67, 2.67, 2.67, 2.67, 2.67, 2.67], "Mo": [3.2, 3.2, 3.2, 3.2]}, "guest_Voronoi_volume_A3": 14.1, "largest_move_of_the_host_A": 0.07, "guest_Bader_charge_e": 2.08}}], "at_the_interface": [{"form": "in place of Mo, 0.7 Å from the plane (the roomiest site)", "such_places_per_nm2": 1.88, "note": "The guest has moved to a site of the host's other element, or that element has taken its own, so this is more than one defect.", "r²SCAN": {"site_without_the_guest": {"neighbours": "8 Si at a mean 2.62 Å, 1 N at a mean 2.62 Å, 3 Ti at a mean 3.19 Å and 2 Mo at a mean 3.22 Å", "Voronoi_volume_A3": 14.1}, "guest_off_that_site_A": 3.08, "guest_to_neighbours_A": {"N": [2.02], "Si": [2.52, 2.71, 2.77, 2.8, 2.99], "Mo": [2.69, 2.7, 3.09]}, "guest_Voronoi_volume_A3": 14.5, "largest_move_of_the_host_A": 2.34, "guest_Bader_charge_e": 1.88, "segregation_energy_eV": -2.49}}, {"form": "in place of Mo, 1.2 Å from the plane (the roomiest site)", "such_places_per_nm2": 1.88, "r²SCAN": {"site_without_the_guest": {"neighbours": "8 Si at a mean 2.62 Å, 1 N at a mean 2.62 Å, 3 Ti at a mean 3.19 Å and 2 Mo at a mean 3.22 Å", "Voronoi_volume_A3": 14.1}, "guest_off_that_site_A": 0.38, "guest_to_neighbours_A": {"Si": [2.54, 2.61, 2.63, 2.67, 2.76, 2.81, 2.85, 2.94], "Ti": [2.96, 3.04], "Mo": [3.02, 3.21], "N": [3.1, 3.27]}, "guest_Voronoi_volume_A3": 15.6, "largest_move_of_the_host_A": 0.79, "guest_Bader_charge_e": 1.42, "segregation_energy_eV": -2.22}}, {"form": "in place of Mo, 1.2 Å from the plane", "such_places_per_nm2": 1.88, "r²SCAN": {"site_without_the_guest": {"neighbours": "1 N at a mean 2.45 Å, 8 Si at a mean 2.62 Å, 3 Ti at a mean 3.10 Å and 2 Mo at a mean 3.22 Å", "Voronoi_volume_A3": 13.6}, "guest_to_neighbours_A": {"Si": [2.59, 2.61, 2.62, 2.67, 2.68, 2.69, 2.7, 2.71], "N": [2.78], "Ti": [2.88, 3.04], "Mo": [3.12, 3.16]}, "guest_Voronoi_volume_A3": 14.5, "largest_move_of_the_host_A": 0.21, "guest_Bader_charge_e": 1.72, "segregation_energy_eV": -1.95}}, {"form": "in place of Mo, 1.4 Å from the plane", "such_places_per_nm2": 1.88, "r²SCAN": {"site_without_the_guest": {"neighbours": "8 Si at a mean 2.57 Å, 1 Ti at a mean 2.78 Å, 2 Mo at a mean 3.12 Å and 4 N at a mean 3.56 Å", "Voronoi_volume_A3": 13.8}, "guest_to_neighbours_A": {"Si": [2.55, 2.56, 2.65, 2.65, 2.66, 2.74, 2.76, 2.76], "Ti": [2.93], "Mo": [2.95, 3.13], "N": [3.27, 3.49, 3.64, 3.92]}, "guest_Voronoi_volume_A3": 15.3, "largest_move_of_the_host_A": 0.19, "guest_Bader_charge_e": 1.49, "segregation_energy_eV": -1.9}}, {"form": "in place of Mo, 3.5 Å from the plane", "such_places_per_nm2": 0.94, "r²SCAN": {"site_without_the_guest": {"neighbours": "10 Si at a mean 2.62 Å and 4 Mo at a mean 3.23 Å", "Voronoi_volume_A3": 13.5}, "guest_to_neighbours_A": {"Si": [2.64, 2.64, 2.65, 2.67, 2.67, 2.67, 2.69, 2.78, 2.8, 2.95], "Mo": [2.78, 3.2, 3.33, 3.37]}, "guest_Voronoi_volume_A3": 14.6, "largest_move_of_the_host_A": 0.55, "guest_Bader_charge_e": 1.97, "segregation_energy_eV": -0.63}}, {"form": "in place of Mo, 3.5 Å from the plane", "such_places_per_nm2": 0.94, "r²SCAN": {"site_without_the_guest": {"neighbours": "10 Si at a mean 2.61 Å and 4 Mo at a mean 3.16 Å", "Voronoi_volume_A3": 13.3}, "guest_to_neighbours_A": {"Si": [2.66, 2.66, 2.67, 2.67, 2.67, 2.67, 2.68, 2.68, 2.75, 2.75], "Mo": [2.86, 2.86, 3.33, 3.33]}, "guest_Voronoi_volume_A3": 14.1, "largest_move_of_the_host_A": 0.16, "guest_Bader_charge_e": 2.06, "segregation_energy_eV": -0.62}}, {"form": "in place of Mo, 3.5 Å from the plane (the tightest site)", "such_places_per_nm2": 1.88, "r²SCAN": {"site_without_the_guest": {"neighbours": "10 Si at a mean 2.60 Å and 4 Mo at a mean 3.17 Å", "Voronoi_volume_A3": 13.1}, "guest_off_that_site_A": 0.31, "guest_to_neighbours_A": {"Si": [2.56, 2.6, 2.61, 2.67, 2.68, 2.68, 2.69, 2.69, 2.74, 3.08], "Mo": [2.94, 3.1, 3.29, 3.33]}, "guest_Voronoi_volume_A3": 14.4, "largest_move_of_the_host_A": 0.7, "guest_Bader_charge_e": 2.02, "segregation_energy_eV": -0.49}}], "lowest_form": {"segregation_energy_eV": {"r²SCAN": -2.22, "PBEsol": -2.14, "RPBE": -2.09}, "agreement": "The methods agree on the sign. In r²SCAN, PBEsol and RPBE the interface binds the guest. They span 0.13 eV, or 6% of the largest."}, "cohesion": {"method": "The cell is parted between its two materials by 13 Å of vacuum, with a dipole correction, and relaxed. The change in the work of separation is the guest's energy on the faces less that in its lowest form at the interface (Rice and Wang's measure), so a positive one strengthens it and a negative one embrittles it. This is ideal brittle parting, with no plasticity, and it matters only as far as the guest gathers there. r²SCAN relaxed 2 of the potential's forms on the faces. The two materials stay joined at the cell's second interface.", "lab_check": "This sort missed its lab check, of the sign of a guest's effect on adhesion. With the guest in the lowest form that counted on either face, r²SCAN (in some cases r²SCAN+rVV10) had the right sign in 12 of 13 cases where it lowers a measured adhesion, and in 6 of 11 where it raises one (3 of 11 before we found values on oxides' faces unsound, and stopped counting them). With the guest kept on the wire's face those were 9 of 13 and 9 of 11. Most of the measurements are loose, and a bare face can be far more reactive than a real one.", "with_the_guest_on_the_face_of_the_wire": {"form": "in place of Mo, in the outermost plane of the face of MoSi2", "r²SCAN": {"site_without_the_guest": {"neighbours": "8 Si at a mean 2.58 Å and 2 Mo at a mean 3.15 Å"}, "guest_to_neighbours_A": {"Si": [2.59, 2.59, 2.69, 2.69, 2.75, 2.75, 2.75, 2.75], "Mo": [3.1, 3.11]}, "largest_move_of_the_host_A": 0.17, "guest_Bader_charge_e": 1.45, "change_in_work_function_eV": 0.15, "segregation_energy_eV": -3.23}, "change_in_work_of_separation_eV_per_guest": {"r²SCAN": -1.0, "PBEsol": -0.99, "RPBE": -0.86}, "at_this_coverage": {"r²SCAN": {"J_m2": -0.15, "percent_of_the_clean_work": -12.8}}, "agreement": "The methods agree on the sign. In r²SCAN, PBEsol and RPBE it lowers the work of separation of the interface. They span 0.14 eV, or 14% of the largest."}, "with_the_guest_on_the_face_of_the_other_material": {"form": "1.8 Å beyond the outermost plane of the face of TiN, with one Mo site left empty on the other face", "r²SCAN": {"site_without_the_guest": {"neighbours": "8 Si at a mean 2.58 Å and 2 Mo at a mean 3.15 Å"}, "guest_to_neighbours_A": {"N": [1.91]}, "largest_move_of_the_host_A": 0.1, "guest_Bader_charge_e": 0.42, "change_in_work_function_eV": 0.74, "segregation_energy_eV": -1.08}, "change_in_work_of_separation_eV_per_guest": {"r²SCAN": 1.15, "PBEsol": 1.25, "RPBE": 1.28}, "at_this_coverage": {"r²SCAN": {"J_m2": 0.17, "percent_of_the_clean_work": 14.7}}, "agreement": "The methods agree on the sign. In r²SCAN, PBEsol and RPBE it raises the work of this parting, which isn't the easiest. They span 0.13 eV, or 10% of the largest."}}, "structure": {"about": "The lowest form at the interface, relaxed in r²SCAN, in Å, from the guest outwards. The interface is normal to z.", "cell": [[9.035, 0.0, 0.0], [-2.291, 11.755, 0.0], [0.0, 0.0, 22.87]], "atoms": "Al 0.00 0.00 0.00; Si -1.04 -0.77 -2.18; Si 1.25 0.52 -2.23; Si -2.24 -1.37 0.10; Si 0.00 2.67 0.08; Si 2.41 1.35 0.13; Si 2.37 -1.49 0.18; Si 0.19 -2.84 0.20; Si -2.44 1.42 0.83; Ti -0.97 0.20 2.79; Mo -1.00 1.85 -2.16; Ti 1.99 0.11 2.29; N 0.37 -1.23 2.82; Mo 1.23 -2.09 -2.10; N 0.57 1.63 2.78; Si -3.27 0.54 -2.10; Ti -1.18 -2.70 2.62; Si 1.23 3.15 -2.18; N -2.63 -1.26 2.78; N -2.52 1.64 2.70; Si -1.02 -3.38 -2.10; Ti 1.72 -2.71 2.64; Si 3.49 -0.77 -2.14; Ti -0.83 3.16 2.75; Mo 0.12 -0.16 -4.40; Mo -4.43 -0.11 0.00; Mo -3.26 -2.11 -2.17; Mo 3.47 1.83 -2.16; Mo -2.20 3.91 0.19; Mo 2.33 3.84 -0.07; Ti 2.08 3.00 2.69; Mo -2.20 -4.01 0.17; N 3.37 -1.29 2.85; Mo 2.46 -4.09 0.14; N 3.53 1.66 2.81; N -1.06 0.22 4.83; Si -3.25 3.14 -2.09; Ti -4.14 0.21 2.80; Si 0.09 2.46 -4.40; Ti 0.37 -1.25 4.86; Si -2.14 1.16 -4.41; Si -1.05 4.45 -2.14; N 0.17 -4.20 2.81; Si 0.15 5.12 0.03; Si -2.15 -1.46 -4.43; Si -4.47 2.54 0.07; Ti 0.55 1.67 4.85; Si 2.39 1.17 -4.43; Si 0.13 -2.76 -4.41; Si 2.37 -1.46 -4.42; N 1.95 0.21 4.86; Si 0.07 -5.27 0.12; Si 1.27 -4.70 -2.13; Si 4.60 -2.67 -0.01; Si 3.49 -3.41 -2.16; N 0.65 4.58 2.74; N -2.78 -4.15 2.57; N -1.24 -2.73 4.80; Ti -2.68 -1.27 4.84; Ti -2.49 1.69 4.81; N -2.31 4.54 2.63; Ti -3.93 3.22 2.72; N -0.89 3.15 4.79; N 1.76 -2.74 4.83; N 3.11 -4.23 2.58; Ti 3.35 -1.26 4.85; Si 3.49 4.44 -2.20; Si -3.24 -4.67 -2.17; N 2.12 3.17 4.79; Ti 4.90 -2.65 2.61; Mo -2.15 3.78 -4.39; Ti 3.52 1.68 4.83; Mo -4.39 -0.15 -4.40; Mo 2.37 3.78 -4.42; Mo 1.22 5.78 -2.19; Ti -1.36 -5.64 2.52; N -4.09 0.21 4.83; Ti 1.48 -5.70 2.40; Mo -2.12 -4.07 -4.41; Ti 0.17 -4.20 4.80; Mo 2.37 -4.05 -4.40; Si -4.41 2.46 -4.40; Ti 0.71 4.65 4.80; Si 0.11 5.08 -4.43; Si 1.23 0.47 -6.67; Si -4.47 5.14 0.04; Si -0.99 -0.83 -6.69; N -3.91 3.17 4.79; Si 0.12 -5.37 -4.42; Mo -1.01 1.78 -6.66; Ti -2.84 -4.20 4.78; Mo -3.29 5.77 -2.13; Si 4.65 -2.75 -4.42; Ti -1.06 0.24 6.92; N 0.36 -1.23 6.98; Ti -2.32 4.65 4.84; Ti 3.18 -4.19 4.78; Mo 1.26 -2.14 -6.67; Si 4.67 -5.39 -0.03; N 0.53 1.71 6.97; Ti 1.99 0.26 7.00; N 4.77 -2.74 4.81; Si -3.28 0.47 -6.66; Si 1.26 3.10 -6.67; N -1.43 -5.65 4.78; N -5.31 4.65 2.75; Si -1.00 -3.44 -6.68; N 1.57 -5.66 4.79; N -2.49 1.72 6.95; N -2.66 -1.24 6.99; Ti -1.27 -2.74 6.96; Si 3.52 -0.82 -6.67; Ti -0.90 3.19 6.91; Ti 1.76 -2.72 6.99; Mo -3.25 -2.15 -6.67; Mo 3.51 1.79 -6.65; Ti 4.44 -5.79 2.63; N 3.36 -1.25 7.02; Ti 2.13 3.17 6.95; N 3.53 1.71 6.98; Si -3.25 3.10 -6.66; Si -4.39 5.09 -4.43; Si -1.02 4.39 -6.68; Ti -4.09 0.25 6.94; N 0.16 -4.17 6.97; Si 1.28 -4.74 -6.68; Si 3.51 -3.45 -6.67; Si 4.64 -5.38 -4.43; N 0.69 4.66 6.97; Ti -5.34 4.65 4.81; Ti -3.95 3.17 6.94; N -2.85 -4.18 7.01; N -2.32 4.65 6.95; N 4.58 -5.64 4.79; Si 3.50 4.39 -6.68; N 3.17 -4.17 7.01; Si -3.23 -4.73 -6.68; Mo 1.23 5.72 -6.67; Ti 4.77 -2.73 7.01; Mo 0.13 -0.23 -8.92; N -1.08 0.28 8.99; Ti -1.43 -5.62 6.98; Ti 1.58 -5.60 6.97; Ti 0.31 -1.19 9.04; Ti 0.50 1.71 9.04; N 1.97 0.27 9.00; Si -2.12 1.11 -8.93; Si 0.12 2.41 -8.93; Si 2.37 1.11 -8.88; Si -2.14 -1.50 -8.98; Mo -3.27 5.71 -6.68; Si 2.37 -1.52 -8.97; Si 0.16 -2.81 -8.98; N -1.20 -2.66 8.97; Ti -2.60 -1.13 9.09; Ti -2.48 1.75 9.04; N -0.89 3.18 8.99; N 1.73 -2.64 9.20; N 2.11 3.20 8.96; Ti 3.40 -1.26 9.11; N -4.09 0.26 8.96; Mo -2.13 3.75 -8.92; Mo -4.38 -0.23 -8.89; Mo 2.38 3.75 -8.89; N -5.33 4.67 6.99; Ti 4.58 -5.62 6.97; Mo -2.10 -4.10 -8.95; Ti 3.53 1.73 9.31; Mo 2.39 -4.13 -8.95; Si -4.37 2.41 -8.89; Ti 0.63 4.59 9.09; Si 0.14 5.01 -8.98; Ti 0.16 -4.15 9.44; N -3.94 3.19 9.00; Ti -2.28 4.65 9.04; Ti -2.70 -4.04 9.25; Si 4.67 -2.79 -8.93; Si 0.14 -5.43 -8.99; Ti 3.02 -4.26 9.25; N 1.52 -5.64 8.97; N 4.85 -2.65 9.18; N -1.42 -5.66 9.20; Si -4.36 5.04 -8.98; Mo -0.99 1.73 -11.04; Si 1.25 0.43 -11.20; Si -0.97 -0.84 -11.26; Si 4.66 -5.45 -8.93; Ti -5.37 4.71 9.11; Mo 1.32 -2.23 -11.29; Mo 3.53 1.73 -10.95; Si 1.29 3.00 -11.19; Si -3.26 0.46 -11.19; N 4.50 -5.65 9.18; Si 3.51 -0.76 -11.14; Si -1.06 -3.40 -11.22; Mo -3.31 -2.19 -11.20; Si -3.22 3.03 -11.20; Si -1.00 4.30 -11.26; Si 3.55 -3.52 -11.07; Si 1.37 -4.89 -11.22; Si 3.55 4.22 -11.14; Si -3.24 -4.77 -11.07; Mo 1.34 5.64 -11.20; Mo -3.29 5.69 -11.29"}, "notes_on_the_results": {"doubts": ["A form at the interface that relaxed about 0.3 eV lower isn't counted, since in it the guest or a host's atom moved to the other element's site."]}, "run_times": ["relaxations with the learned potential PET-MAD, which propose the guest's sites, 3 runs (81 to 204 atoms): 62 to 524 s each on 16 vCPUs (AMD EPYC).", "r²SCAN relaxation, 16 runs (81 to 204 atoms): 60 to 1,077 s each on 8 vCPUs (AMD EPYC, AMD EPYC 9755, Intel Xeon, Intel Xeon 6975P-C).", "r²SCAN single point, with a search for lower electronic states, in the DFT code, 4 runs (81 atoms): 231 to 853 s each on 8 vCPUs (AMD EPYC, Intel Xeon).", "PBEsol stresses of the perfect crystal, for its lattice, in the DFT code (3 atoms): 20 s on 16 vCPUs (AMD EPYC).", "PBEsol single point, with a search for lower electronic states, in the DFT code, 4 runs (81 atoms): 78 to 196 s each on 8 vCPUs (AMD EPYC, Intel Xeon).", "RPBE stresses of the perfect crystal, for its lattice, in the DFT code (3 atoms): 19 s on 16 vCPUs (AMD EPYC).", "RPBE single point, with a search for lower electronic states, in the DFT code, 4 runs (81 atoms): 99 to 208 s each on 8 vCPUs (AMD EPYC, Intel Xeon).", "r²SCAN single point, with a search for lower electronic states, in the DFT code, 8 runs (204 atoms): 692 to 1,728 s each on 16 vCPUs (AMD EPYC, AMD EPYC 9755, Intel Xeon).", "PBEsol single point, with a search for lower electronic states, in the DFT code, 5 runs (204 to 432 atoms): 27 to 46 s each on one H100.", "PBEsol single point, with a search for lower electronic states, in the DFT code, 2 runs (204 atoms): 29 to 38 s each on one H200.", "RPBE single point, with a search for lower electronic states, in the DFT code, 5 runs (204 to 432 atoms): 30 to 43 s each on one H100.", "RPBE single point, with a search for lower electronic states, in the DFT code, 2 runs (204 atoms): 25 to 37 s each on one H200.", "r²SCAN relaxation (204 atoms): 15 s on one H200.", "r²SCAN relaxation, 2 runs (204 atoms): 402 to 499 s each on 16 vCPUs (AMD EPYC 9755, Intel Xeon 6975P-C).", "r²SCAN relaxation, 2 runs (204 to 432 atoms): 18 to 21 s each on one H100.", "r²SCAN single point, with a search for lower electronic states, in the DFT code (204 atoms): 80 s on one H200.", "r²SCAN single point, with a search for lower electronic states, in the DFT code, 4 runs (204 to 432 atoms): 69 to 109 s each on one H100.", "rev-vdW-DF2 stresses of the perfect crystal, for its lattice, in the DFT code (3 atoms): 36 s on 16 vCPUs (Intel Xeon).", "rev-vdW-DF2 single point, with a search for lower electronic states, in the DFT code, 2 runs (81 atoms): 112 to 273 s each on 8 vCPUs (AMD EPYC, Intel Xeon).", "rev-vdW-DF2 single point, with a search for lower electronic states, in the DFT code, 2 runs (432 atoms): 34 to 42 s each on one H100."]}